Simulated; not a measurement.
{"formula": "Mg2Rh2Al", "space_group": "P4/mbm", "property": "optical response and colour of a metal", "method": {"name": "r²SCAN", "program": "dft", "known_error": "In our tests on 21 metals, its reflectance near 633 nm missed the measured one by 4 percentage points in the median, but by 19 to 28 in copper, TiN and AuAl₂, and in an earlier test by 38 in VN."}, "notes": ["The spectrum is that of independent particles, without local fields or spin–orbit coupling. The free electrons' damping isn't calculated, but taken as 0.1 eV. The transitions between bands are smeared by 0.1 eV, and their lifetimes, which would smooth peaks and dips, are left out.", "A reflectance is a flat surface's at normal incidence, and the colour is that of its mirror reflection in daylight. They and ε are means over polarisations. The film is free-standing and has that mean ε, and the sunlight is AM1.5G. The sphere is far smaller than the wavelength, and a value for a range is a mean over photon energy.", "The lowest plasmon is taken as the first energy at which ε₁ rises through zero with an ε₂ under 2, or under 5 if that zero is sharp. The strongest peak of energy loss can lie far higher. Over 8 eV ε₁ often grazes zero, so the plasmon can be many eV wide, and another zero could have counted. Its energy hasn't been tested against measurement."], "values": {"unscreened_plasma_energy_of_free_electrons_eV": 4.3, "least_unscreened_plasma_energy_over_polarisations_eV": 2.75, "polarisation_of_plasmon_and_onset": "along c", "lowest_plasmon_eV": 13.61, "interband_onset_eV": 0.4, "reflectance_percent": {"450 nm": 48, "550 nm": 53, "633 nm": 53, "650 nm": 54}, "permittivity_at_633_nm": {"ε1": 1.9, "ε2": 15}, "interband_ε2": {"0.5 eV": 8.0, "0.75 eV": 8.3, "1 eV": 8.2, "1.25 eV": 11, "1.5 eV": 25, "2 eV": 14, "3 eV": 15, "5 eV": 7.7}, "colour_CIELAB": {"L*": 78, "a*": -2, "b*": 4, "C*": 5}, "sunlight_absorbed_by_an_opaque_piece_percent": 46, "daylight_through_a_10_nm_film_percent": 30, "width_of_hyperbolic_range_eV": 0.19, "absorption_of_a_small_sphere_in_water_um2_per_um3": {"400 to 700 nm": 19, "700 to 1350 nm": 3.5}, "mean_interband_ε2_from_800_to_2500_nm": 12}, "structure": {"cell": {"a": 6.301, "c": 4.121}, "sites": [["Mg", "4g", 0.1639, 0.6639, 0], ["Rh", "4h", 0.3558, 0.8558, 0.5], ["Al", "2b", 0, 0, 0.5]], "relaxed_in": "r²SCAN", "starting_structure": "a calculated one from the Alexandria database"}, "ground_state": {"method": "r²SCAN", "program": "dft", "energy_above_hull_meV_per_atom": 94, "magnetic_order": "none"}, "notes_on_the_results": {"notes": ["The free electrons' plasma energy is 4.30 eV (2.7 across c and 6.3 along c). The plasmon is given for light polarised along c, where the crystal conducts best. That polarisation's ε₁ first rises through zero at 3.19 eV, but with an ε₂ of 4.9 that is too damped to count as a plasmon. With such a loss a zero counts only if its width is under a fifth of its energy, and this one's width is 1.65 eV. The lowest zero that is sharp, or has little loss, is the plasmon at 13.61 eV.", "Up to 8 eV, the mean ε₂ of the transitions between bands has a local peak of 26 at 1.6 eV. For light polarised along c, the ε₂ of the transitions between bands first reaches 1 at 0.40 eV. A clear window, in which it stays under 1 just above the plasmon, is looked for only where the plasmon lies under 5 eV.", "At 633 nm, by axis, ε is 8.2 + 17i across c and −11 + 10i along c. Depending on the polarisation, it reflects 45% across c and 69% along c, a contrast of 23 points by the unrounded values.", "The absorption of a small sphere of it in water has no strong, clear peak between 0.5 and 5 eV, but rises to 67 μm² per μm³ by 5 eV. The sphere's plasmon needs ε₁ near −3.5 and a small ε₂.", "From 0.80 eV to 0.99 eV the crystal is hyperbolic: ε₁ is negative for one polarisation and positive for another, and in both larger in size than ε₂. The loss matters least at 0.88 eV, where ε is 11 + 6.5i across c and −29 + 16i along c. Its lower end is set by the positive ε₁, and just beyond it ε is 7.7 + 8.4i across c. Its upper end is set by the negative ε₁, and just beyond it ε is −19 + 19i along c."]}, "run_times": {"this_property": ["r²SCAN single point with independent-particle optics (10 atoms, 350 k-points, 175-point k-mesh for the optics, 130 bands, k·p interpolation between the k-points): 91 s on 4 vCPUs (Intel Xeon)."]}}